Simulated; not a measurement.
{"formula": "Y3ScPd12", "space_group": "P4/mmm", "property": "Bader charges", "method": {"name": "r²SCAN, with Bader's analysis of the density", "program": "our DFT code", "known_error": "In our tests on over 100 crystals, our DFT code's and VASP's mean charges of an element differed by 0.01 e in the median, and by about 0.3 e at most, in perchlorates, where our DFT code's match a calculation with all the electrons."}, "notes": ["Sites are numbered by element in the order of the structure's list, and are given only where an element's atoms differ by 0.05 e or more.", "A Bader charge is not an oxidation state: in a salt it's usually smaller, and in an alloy it also counts how the atoms share the space.", "Our own script averages the atoms' charges, and gives any maximum of the density on a bond between two like atoms of a non-metal or metalloid to those atoms.", "Electrons between the atoms, as in an electride, count as an atom's unless the density has a maximum there."], "values": {"mean_charges_e": {"Y": 1.73, "Sc": 1.67, "Pd": -0.57}, "charges_of_unlike_sites_e": {"Pd1": -0.59, "Pd2": -0.5, "Pd3": -0.59, "Pd4": -0.57, "Pd5": -0.58}, "mean_basin_volumes_Å3": {"Y": 13.2, "Sc": 10.0, "Pd": 18.3}}, "structure": {"cell": {"a": 4.072, "c": 16.221}, "sites": [["Y", "1a", 0, 0, 0], ["Y", "2g", 0, 0, 0.2543], ["Sc", "1b", 0, 0, 0.5], ["Pd", "1c", 0.5, 0.5, 0], ["Pd", "1d", 0.5, 0.5, 0.5], ["Pd", "2h", 0.5, 0.5, 0.254], ["Pd", "4i", 0, 0.5, 0.127], ["Pd", "4i", 0, 0.5, 0.3819]], "relaxed_in": "r²SCAN", "starting_structure": "a calculated one from the Alexandria database"}, "ground_state": {"method": "r²SCAN", "program": "our DFT code", "energy_above_hull_meV_per_atom": 3, "magnetic_order": "none"}, "run_times": {"this_property": ["Our DFT code, r²SCAN single point with Bader charges (16 atoms, 768 k-points): 13 s on 16 vCPUs (AMD EPYC)."]}}